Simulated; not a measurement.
{"formula": "PdPtTe4", "space_group": "P2/m", "property": "band gap", "method": {"name": "HSE06, without phonons or spin–orbit coupling, but for the values that name the coupling", "program": "dft", "known_error": "In our tests HSE06 closed several narrow gaps, of up to 0.3 eV, and an optical one of 0.75 eV. A zero can also be false where the real crystal has a lower symmetry."}, "notes": ["The calculation keeps the crystal's symmetry, so it could miss a gap that needs orbitals or charges to order, or atoms to pair."], "structure": {"cell": {"a": 5.217, "b": 4.045, "c": 7.021, "beta": 90.24}, "sites": [["Pd", "1a", 0, 0, 0], ["Pt", "1f", 0, 0.5, 0.5], ["Te", "2m", 0.2665, 0, 0.3395], ["Te", "2n", 0.2575, 0.5, 0.8327]], "relaxed_in": "r²SCAN+rVV10", "starting_structure": "a calculated one from the Alexandria database"}, "values": {"band_gap_eV": 0.0, "band_gap_with_spin_orbit_eV": 0.0}, "ground_state": {"method": "r²SCAN+rVV10", "program": "dft", "energy_above_hull_meV_per_atom": 1, "band_gap_eV": 0.0, "band_gap_with_spin_orbit_eV": 0.0, "magnetic_order": "none"}, "notes_on_the_results": {"notes": ["When HSE06 is made self-consistent with spin–orbit coupling, there is still no gap."]}, "run_times": {"this_property": ["HSE06 single point with band energies (6 atoms, 96 k-points, bands at 10 k-points): 19 s on 16 vCPUs (AMD EPYC).", "HSE06 single point (6 atoms, 96 k-points): 53 s on 16 vCPUs (AMD EPYC).", "r²SCAN+SOC single point with band energies (6 atoms, 180 k-points, with a search for the band edges over many further k-points): 22 s on 16 vCPUs (AMD EPYC).", "HSE06+SOC single point with band energies (6 atoms, 96 k-points, bands at 4 k-points): 2.6 min on 16 vCPUs (AMD EPYC).", "r²SCAN single point, 2 runs (6 atoms): 9 s (72 k-points) and 25 s (600 k-points) on 4 vCPUs (AMD EPYC).", "r²SCAN single point with band energies (6 atoms, 280 k-points, bands at 395 k-points): 12 s on 16 vCPUs (AMD EPYC).", "Together these used 72 vCPU-minutes."]}}